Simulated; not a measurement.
{"formula": "SrMgSi2", "space_group": "Pnma", "property": "surface energy and work function", "of": {"face": "(4 1 0)", "termination": "Si, with Si at 0.13 Å and 2 Si at 0.25 Å beneath it as cut"}, "method": {"name": "r²SCAN on a slab", "program": "dft", "known_error": "In our r²SCAN tests, work functions were 0.2 eV too low on average and up to 0.7 (37 faces of 16 crystals), and five elements' mean surface energies within 21% of measurement; compounds' are untested."}, "notes": ["The surface stress is rough: in our test on one face of a metal, it went from 0.8 to 1.9 N/m with the mesh and the thickness.", "The cut breaks 13.8 Sr–Si (3.24 to 3.55 Å), 7.7 Sr–Mg (3.62 to 3.72 Å), 6.1 Mg–Si (2.73 to 2.80 Å), 2.3 Mg–Mg (3.10 to 3.22 Å) and 2.3 Si–Si (2.45 to 2.49 Å) bonds per nm², for the two new faces together.", "The slab is bare and stoichiometric. A learned potential (PET-OMat) chose its cut and starting positions, from which r²SCAN relaxed it. A reconstruction may have been missed, and no other thickness was tried."], "structure": {"cell": {"a": 14.397, "b": 4.439, "c": 11.397}, "sites": [["Sr", "4c", 0.0621, 0.25, 0.2403], ["Sr", "4c", 0.3045, 0.25, 0.478], ["Mg", "4c", 0.0596, 0.25, 0.5583], ["Mg", "4c", 0.3109, 0.25, 0.1817], ["Si", "4c", 0.0317, 0.25, 0.9714], ["Si", "4c", 0.1067, 0.25, 0.7889], ["Si", "4c", 0.2765, 0.25, 0.7759], ["Si", "4c", 0.3679, 0.25, 0.9534]], "relaxed_in": "r²SCAN", "starting_structure": "a calculated one from the Materials Project", "slab": {"atoms": 128, "thickness_A": 11.2, "surface_cell": {"a": 11.4, "b": 22.86, "gamma": 90.0}}}, "values": {"surface_energy_J_per_m2": 0.76, "work_function_eV": 3.74, "tensile_surface_stress_averaged_over_directions_N_per_m": 1.0, "outer_atoms_move_out_from_slab_middle_A": {"Si": -0.08}}, "ground_state": {"method": "r²SCAN", "program": "dft", "energy_above_hull_meV_per_atom": 0, "magnetic_order": "none"}, "run_times": {"this_property": ["The learned potential PET-OMat, first guess at the structure, which DFT may not use (32 atoms): 8 s on 4 vCPUs (AMD EPYC).", "The learned potential PET-OMat, screening and relaxations of candidate slabs, 4 runs: from 77 s (at most 112 atoms, 1 face) to 3.3 min (at most 112 atoms, 13 faces) on 16 vCPUs (AMD EPYC), summing to 7.4 min.", "r²SCAN relaxation in a fixed cell, 6 runs (cell with vacuum): from 51 s (32 atoms, 36 k-points, 6 steps) to 3.8 min (128 atoms, 8 k-points, 7 steps) on 16 vCPUs (AMD EPYC), summing to 11 min.", "r²SCAN single point, 10 runs: from 41 s (32 atoms, 325 k-points) to 2.2 min (128 atoms, 15 k-points, cell with vacuum) on 16 vCPUs (AMD EPYC), summing to 12 min.", "Together these used 8.1 vCPU-hours.", "These runs were for 6 cuts of its faces together."]}}